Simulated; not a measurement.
{"formula": "In2GeTe4", "space_group": "I-4", "property": "second-order optical susceptibility", "method": {"name": "r²SCAN perturbation theory to third order, for the electrons at low frequency with the ions held, on the structure from r²SCAN+rVV10", "program": "The DFT code, with our own scripts for the figures over directions", "known_error": "In our tests on CdTe, ZnGeP₂, GaAs and ZnO, whose gaps in r²SCAN are under 1.5 eV, the largest entries were 1.2, 1.2, 1.35 and 3.2 times those measured with infrared light (ZnO's by Zu et al., arXiv:2304.14532), and a smaller entry was far rougher."}, "notes": ["The response has local fields but no excitons, and keeps r²SCAN's own gap, which is about 0.8 eV on its k-mesh, though a mesh can miss the band edges.", "d is half of χ⁽²⁾, in Voigt's notation with x, y and z along a, b and c. Symmetry, and Kleinman's at low frequency, gives the entries that aren't listed, and all change sign in the inverted crystal.", "A powder's d is Kurtz and Perry's root mean square over orientations, which ignores phase matching. The largest d is a size, without its sign.", "The values leave out spin–orbit coupling.", "The remaining notes are on the crystal's structure and ground state.", "Without spin–orbit coupling, a narrow gap in r²SCAN+rVV10 of a compound of Sb, Te, Hg or Tl can be too wide as well as too narrow."], "caution": "The crystal's structure or ground state is in some doubt; see the notes after the results.", "values": {"powder_d_pm_per_V": 175, "largest_d_with_pump_and_harmonic_polarised_alike_pm_per_V": 240, "light_polarised_for_that_d": "at θ = 55° from z and φ = 2° from x", "d_pm_per_V": {"d31": 207, "d14": 12.0}, "refractive_indices_for_light_polarised": {"across c": 3.287, "along c": 3.299}, "miller_ratio_pm_per_V": 0.185}, "structure": {"cell": {"a": 6.387, "c": 12.404}, "sites": [["In", "2a", 0, 0, 0], ["In", "2c", 0, 0.5, 0.25], ["Ge", "2b", 0, 0, 0.5], ["Te", "8g", 0.2203, 0.7337, 0.8598]], "relaxed_in": "r²SCAN+rVV10", "starting_structure": "a calculated one from the Open Quantum Materials Database"}, "ground_state": {"method": "r²SCAN+rVV10", "program": "dft", "energy_above_hull_meV_per_atom": 111, "magnetic_order": "none"}, "notes_on_the_results": {"notes": ["Miller's ratio is the powder's d over the cube of the mean linear susceptibility. The run bounds its own numerical error at 0.29 pm/V in an entry of d.", "The remaining notes are on the crystal's structure and ground state.", "In a separate calculation of its elastic constants at 0 K, a strain lowered the structure's energy, so it came out mechanically unstable. These values are for it undistorted."]}, "run_times": {"this_property": ["r²SCAN DFPT Raman tensors and χ⁽²⁾ with their ground state (7 atoms, 4×4×4 k-mesh, 6×6×6 k-mesh for the density and further k-points of its own for the field's response): 3.0 min on 16 vCPUs (AMD EPYC)."]}}